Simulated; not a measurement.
{"property": "adsorption energy", "adsorbate": "BF3", "adsorbate_name": "boron trifluoride", "adsorbate_formula": "BF3", "surface": "bare CoSi₂(111), ending in a Si–Co–Si trilayer", "series": ["Adsorption of compounds of B on bare CoSi₂(111), ending in a Si–Co–Si trilayer, changing the ligands", "Adsorption of the compounds MF3 on bare CoSi₂(111), ending in a Si–Co–Si trilayer, changing the central atom M", "Adsorption of BF3 on bare silicides and aluminides, changing the compound"], "definition": "The energy of the slab with one adsorbate, less those of the relaxed clean slab and the free adsorbate, so that a negative one means binding. It has no zero-point, thermal or spin–orbit term.", "method": "Plane-wave PAW DFT, with a dipole correction and Gaussian smearing of 0.2 eV, extrapolated to none. r²SCAN+rVV10 relaxed the slabs at a cutoff of 570 eV with a shifted 3×3 mesh. rev-vdW-DF2 and vdW-DF2 each relaxed the lowest structure and its references again, with no search of its own (so a looser form may be lower in it) and with the slab scaled to its own lattice, at 510 eV (570 for vdW-DF2). The free adsorbate is in a box, at Γ with 0.01 eV of smearing. The DFT code's cutoffs are the middle of a smooth edge, and its single points have its search for lower electronic states. The slab's runs have no spin.", "slab": "The slab was cut from the bulk crystal, with 3 Si–Co–Si trilayers. The lowest is held at the bulk's places. Its cell has 54 Si and 27 Co, and one adsorbate on one side, which is 0.91 per nm².", "search": "The learned potential PET-MAD with D3 and another learned potential proposed poses from 208 starts and 48 further moves. DFT took a few steps in 13 trials, and went on to relax 7. The search was for the whole molecule, and didn't look for its reactions, whose products may lie much lower. Starts were put in contact, so a barrier may lie between the gas and a structure here.", "known_errors": "This sort of face wasn't checked against measurements. On others r²SCAN+rVV10 mostly bound small adsorbates too strongly, with mean errors of 23% for atoms, radicals and CO on bare metals, 31% for other molecules there and 41% on bare conducting compounds. Against the RPA on its own structures, on Cu, Ru, Mo and TiN, r²SCAN+rVV10 bound molecules more strongly by 0.42 eV on average (44%, in 38 cases), and atoms and radicals by 0.45 eV (12%, in 17). rev-vdW-DF2 did so by 21% and 13%. In 70 random cases, two searches that were at least as thorough as this one differed by over 0.05 eV in five (by up to 1.2 eV, or about 50%), and in a sixth only one of them found a minimum with the molecule whole. So a lower structure is missed in a few per cent or more. In 25 cases, 1.3 to 2 times the area moved the energy by 0.02 eV on average (1%), and 0.19 at most. On ten metallic faces two more held layers moved CO's and O's energies by 0.06 eV on average (2%), and by 0.13 at most.", "adsorption_energy_eV": {"r²SCAN+rVV10": -0.25, "rev-vdW-DF2": -0.2, "vdW-DF2": -0.21}, "agreement": "The 3 functionals agree on the sign. They span 0.05 eV, or 20% of r²SCAN+rVV10's value.", "lower_product_from_another_start": {"about": "So in r²SCAN+rVV10 the whole adsorbate is at best metastable. The barrier to this wasn't calculated and may be high, and other products may lie lower.", "binding": "It is split into BF2 (bonded to the surface's Co) and F (bonded to the surface's Si). Within the adsorbate 1 B–F bond opened.", "energy_from_the_same_zero_eV": {"r²SCAN+rVV10": -0.5, "rev-vdW-DF2": -0.33, "vdW-DF2": 0.03}}, "in_r²SCAN+rVV10": {"geometry": {"about": "A bond here is a distance within 0.4 Å of the sum of two covalent radii, or 0.3 Å with H.", "binding": "No atom of it is within bonding distance of the surface, and it has no ordinary hydrogen bond.", "pair_that_comes_nearest_to_a_bond_ang": {"adsorbate B to surface Co": 3.67}, "height_of_its_lowest_B_over_the_outermost_Si_ang": 3.02, "its_most_changed_bonds_free_and_adsorbed_ang": {"B–F": [[1.311, 1.314], [1.311, 1.314], [1.311, 1.314]]}, "largest_move_in_the_slab_but_for_H_ang": {"Co": 0.01}, "shortest_distance_to_its_periodic_images_ang": 8.98}, "parts_of_the_energy_eV": {"straining_the_slab": 0.0, "straining_the_adsorbate": 0.01, "joining_the_two_in_those_shapes": -0.26}, "rVV10's_term_within_the_whole_eV": -0.15, "bader_charges_e": {"net_on_the_adsorbate's_atoms": -0.06}, "dipole_of_the_free_adsorbate_debye": 0.0, "work_function_clean_and_covered_eV": [5.33, 5.35], "d_band_centre_of_the_clean_site_from_the_fermi_level_eV": {"Co": -1.28}, "vibrations": {"about": "Harmonic and unscaled. The slab is fixed. Modes against the surface are rough, and those under 100 cm⁻¹ aren't listed.", "free_per_cm": [1465, 1461, 886, 684, 477, 476], "adsorbed_per_cm": [1439, 1438, 875, 636, 470, 470], "change_of_zero_point_energy_on_adsorption_eV": 0.01}, "structure": {"about": "In Å, from the slab's nearest atom, with z along the outward normal.", "cell_ang": [[11.259, 0.0, 0.0], [-5.629, 9.75, 0.0], [0.0, 0.0, 25.0]], "adsorbate": ["B 0.00 -2.15 3.02", "F 0.00 -3.47 3.05", "F -1.13 -1.49 3.05", "F 1.14 -1.50 3.05"], "nearest_atoms_of_the_slab": ["Si 0.00 0.00 0.00", "Si 1.88 -3.25 0.00", "Si -1.88 -3.25 0.00", "Co 0.00 -2.17 -0.65", "Si 3.75 0.00 0.00", "Si -3.75 0.00 0.00", "Si 0.00 -6.50 0.01", "Co -1.87 1.08 -0.66", "Si -1.87 -1.09 -1.45", "Si 1.88 -1.09 -1.45"]}}, "as_the_other_functionals_relaxed_it": {"rev-vdW-DF2": {"lattice_longer_by_percent": 0.8, "distance_from_its_B_to_Co_ang": 3.79}, "vdW-DF2": {"lattice_longer_by_percent": 3.1, "distance_from_its_B_to_Co_ang": 3.95}}, "orbital_levels_from_the_vacuum_eV": {"about": "An empty level within 1.2 eV of the vacuum is left out.", "r²SCAN+rVV10": {"free_adsorbate": {"highest_filled": -10.54}}}, "runs_below": "They are those on the slab with its adsorbate, and any that ran out of memory. The references' had like inputs, and are left out with their warnings. The first steps were stopped after six on purpose, which the DFT code can call a failure.", "run_times": ["relaxations with a learned potential, and not DFT (85 atoms): 11 s on one shared H100.", "search for poses with the learned potential PET-MAD-S 1.6.0 and D3 (85 atoms): 1,161 s on 16 vCPUs (AMD EPYC).", "r²SCAN+rVV10 first steps from several poses in the DFT code, 4 runs (85 atoms): 596 to 1,370 s each on 8 vCPUs (AMD EPYC, Intel Xeon).", "r²SCAN+rVV10 relaxation, 5 runs (85 atoms): 204 to 990 s each on 8 vCPUs (AMD EPYC, Intel Xeon).", "r²SCAN+rVV10 forces at displaced structures, for vibrations, in the DFT code (85 atoms): 2,219 s on 8 vCPUs (AMD EPYC).", "r²SCAN+rVV10 single point, 2 runs (85 atoms): 213 to 273 s each on 8 vCPUs (AMD EPYC).", "rev-vdW-DF2 relaxation, 2 runs (85 atoms): 302 to 312 s each on 8 vCPUs (AMD EPYC, Intel Xeon).", "rev-vdW-DF2 single point, 2 runs (85 atoms): 55 to 91 s each on 8 vCPUs (AMD EPYC, Intel Xeon).", "vdW-DF2 relaxation, 2 runs (85 atoms): 228 to 428 s each on 8 vCPUs (AMD EPYC, Intel Xeon).", "vdW-DF2 single point, 2 runs (85 atoms): 54 to 83 s each on 8 vCPUs (AMD EPYC)."]}